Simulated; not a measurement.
{"subject": "Diffusion of one Co adatom on Cu(111) with Sb in a quarter of its top layer", "series": ["Adatoms on Cu(111) with Sb in a quarter of its top layer, in which the adatom changes", "Co adatoms on Cu(111), with a solute in a quarter of its top layer, in which the solute changes"], "substrate": "The cell has Cu₆₀Sb₄ and one adatom, in 10.07 × 10.07 Å at 60°, and is 21.7 Å high. It was cut from the fcc crystal (a = 3.561 Å in r²SCAN+rVV10), with close-packed rows along x, and its lowest 32 atoms are held. The added element's arrangement is a chosen model, p(2×2), and wasn't compared with others, such as mixed, clustered or misfitted ones. The clean slab was relaxed in each semilocal method, also from one random shake, which found nothing lower by over 0.02 eV. No other reconstruction was tried, whatever the real face does.", "method": {"r²SCAN+rVV10": "Plane-wave PAW in the DFT code, with a cutoff of 510 eV (the middle of a smooth one), 3 × 3 k-points centred on Γ, Gaussian smearing of 0.15 eV extrapolated to zero, and a dipole correction. Spin is collinear, with a free moment. Each site and saddle is converged to 0.03 eV/Å on DFT's own forces, and each saddle's DFT curvature along its path is negative or nearly zero, unless a doubt says otherwise. Forces had an SCF tolerance of 1e-6 eV an atom, which is looser than the default. Each energy had the default, and the program's search for lower electronic states.", "PBEsol": "Converged in the same way at its own lattice constant (+0.1%), with a cutoff of 420 eV. r²SCAN+rVV10's points didn't give its barriers, so it had a search of its own, from those paths.", "RPBE": "Converged in the same way at its own lattice constant (+3.2%), with a cutoff of 420 eV. r²SCAN+rVV10's points didn't give its barriers, so it had a search of its own, from those paths.", "search": "The learned potential PET-OMat-S v1.0.0, corrected to this case's 30 r²SCAN+rVV10 points, proposed the structures. From 10 unlike places it found 2 sites and traced 1 path between sites, and 5 exchanges with one surface atom, of which DFT followed the lowest if it came within about 0.6 eV of the hops. Every energy here is DFT's, but which sites a saddle joins, and the stability of each point in other directions, rest on that corrected potential.", "left_out": "The energies have no zero-point or thermal part, and no spin–orbit coupling. The cell is neutral, and the surface has no defects but those named."}, "known_errors": ["No measurement on a strained, capped, alloyed or partly covered metal was compared. Against 87 measured barriers on flat faces, mostly of metals, r²SCAN+rVV10's median error is 26% (0.08 eV), more often too high than too low, which misses our mark of 20%. Between cases that share an adatom or a substrate and differ by over 0.1 eV, it has the right order in 169 of 186 pairs, with a mean error of 47% of the mean difference. The measurements have errors too, and those of different laboratories sometimes differ severalfold. On the 67 that all three have, the median errors are 25% in r²SCAN+rVV10, 26% in PBEsol and 19% in RPBE.", "Against 26 measured adsorption energies of metal atoms, nearly all on metals, r²SCAN+rVV10's median error is 26% (0.53 eV; always guessing the measured median gives 15%), and it binds too strongly in 21. That misses our mark of 10%.", "A harder search from other starts, begun on another potential, was made for 24 random cases of this sort. It changed none of 31 barriers by over 0.03 eV, and 2 more had a value in only one of the searches. Rearranged structures are only met by chance, and it met one over 0.1 eV below the usual search's lowest in 1 of those cases. In one its lowest site was 1.6 eV (20%) higher.", "In 15 random cases on flat metals, two more layers with a finer k-mesh and more vacuum changed barriers by a mean of 0.01 eV (2% of their mean size) and at most 0.03 eV, and adsorption energies by a mean of 0.04 eV (1% or less of their mean size) and at most 0.14 eV. In 1 case the larger cell gave no barrier. In one more the two cells' lowest sites were unlike structures, 2.8 eV apart.", "In 11 random cases on flat metals, a wider cell changed barriers by a mean of 0.01 eV (3% of their mean size) and at most 0.07 eV, and adsorption energies by a mean of 0.04 eV (1% of their mean size) and at most 0.11 eV. In one more the two cells' lowest sites were unlike structures, 1.1 eV apart."], "meanings": "An adsorption energy is from the clean slab and the free atom, and is negative where the atom binds. A barrier for hopping is the highest saddle on the lowest route that was found from the adatom's lowest site to a copy of it, less that site's energy. A structure counts as rearranged, and not as a site, if an atom of the slab has left its place, or if the adatom lies over 2 Å below where it would touch the slab from above (by covalent radii). In an exchange the adatom takes a surface atom's place, and that atom becomes the adatom. Its barrier also counts from the lowest site.", "doubts": ["Some of these results are doubtful; see the notes after them."], "energies_eV": {"barrier for hopping, in the easiest direction": {"r²SCAN+rVV10": 0.319, "PBEsol": 0.306, "RPBE": 0.27}, "barrier for exchange with a surface atom": {"r²SCAN+rVV10": 0.777, "PBEsol": 0.648, "RPBE": 0.468}, "adsorption energy": {"r²SCAN+rVV10": -2.906, "PBEsol": -3.222, "RPBE": -2.188}, "energy after an exchange, from the adatom's lowest site": {"r²SCAN+rVV10": -0.929}}, "agreement_between_methods": ["The barrier for hopping spans 0.049 eV among these 3 methods, or 16% of their mean size.", "The adsorption energy spans 1.034 eV among these 3 methods, or 37% of their mean size.", "Of the easiest hop and exchange, the easiest hop is lower in r²SCAN+rVV10, PBEsol and RPBE.", "They agree on the sign of each energy that more than one of them gives."], "rates_per_second": {"about": "At 25, 100, 250 and 400 °C, for crossing one copy of that saddle from the site that its barrier counts from, by transition-state theory with no tunnelling or recrossing. Every method takes r²SCAN+rVV10's prefactors, which treat the adatom alone, on a held slab, as a quantum harmonic oscillator. The prefactors haven't been checked against measurements, and an error of 0.1 eV in a barrier changes a rate 49-fold at 25 °C and 5.6-fold at 400 °C.", "hopping, in the easiest direction": {"prefactor": "2.3e12, 2.3e12, 2.3e12, 2.3e12 (from vibrations of 3.0, 3.0 and 5.8 THz at the site, and 4.0 and 5.8 THz across the saddle)", "r²SCAN+rVV10": "9.3e6, 1.1e8, 1.9e9, 9.4e9", "PBEsol": "1.5e7, 1.7e8, 2.6e9, 1.2e10", "RPBE": "6.3e7, 5.2e8, 5.8e9, 2.2e10", "fastest_over_slowest": "6.7, 4.6, 3, 2.3"}, "exchange with a surface atom": {"prefactor": "2.3e12, 2.3e12, 2.3e12, 2.3e12 (assumed to be that for hopping in the easiest direction, so these rates may be tenfold off or more)", "r²SCAN+rVV10": "1.7e-1, 7.4e1, 7.5e4, 3.5e6", "PBEsol": "2.6e1, 4.1e3, 1.3e6, 3.2e7", "RPBE": "2.8e4, 1.1e6, 7.1e7, 7.2e8", "fastest_over_slowest": "1.7e5, 1.5e4, 9.5e2, 2.1e2"}}, "routes_in_r²SCAN+rVV10": {"barrier for hopping, in the easiest direction": "Routes of this height span the whole plane. On the corrected potential one of them has 2 moves, of 2.9 and 2.9 Å, and advances by (-5.0, 0.0) Å.", "barrier for exchange with a surface atom": "On the corrected potential the Sb atom that is pushed out ends 3.6 Å from where the adatom was."}, "sites_and_saddles_in_r²SCAN+rVV10": {"lowest site": {"place": "an hcp hollow (above an atom of the second layer)", "nearest_neighbours_A": "3 Cu at 2.41", "height_over_the_clean_slab's_outermost_atom_A": 1.08, "most_displaced_atom_of_the_slab": "Sb, by 0.24 Å", "adatom's_Bader_charge_e": 0.29, "adatom's_Hirshfeld_moment_muB": 2.04, "cell's_moment_muB": 2.13, "change_in_the_work_function_eV": -0.32, "atoms_around_the_adatom_A": "Co 0.00 0.00 0.00; Cu -1.29 0.74 -1.89; Cu 1.29 0.74 -1.89; Cu 0.00 -1.49 -1.89; Sb 0.00 2.85 -0.84; Sb -2.47 -1.43 -0.84; Sb 2.47 -1.43 -0.85; Cu 0.00 0.00 -3.91"}, "saddle of the hop": {"energy_over_the_lowest_site_eV": 0.319, "place": "the site atop an atom", "nearest_neighbours_A": "1 Cu at 2.26, 1 Sb at 2.66, 1 Sb at 2.68", "height_over_the_clean_slab's_outermost_atom_A": 1.25, "most_displaced_atom_of_the_slab": "Sb, by 0.38 Å", "adatom's_Bader_charge_e": 0.3, "adatom's_Hirshfeld_moment_muB": 2.06, "cell's_moment_muB": 2.14, "change_in_the_work_function_eV": -0.28, "adatom's_rough_share_of_the_motion_along_the_path": 0.95, "atoms_around_the_adatom_A": "Co 0.00 0.00 0.00; Cu -0.01 -0.03 -2.26; Sb 1.23 -2.20 -0.87; Sb -1.29 2.18 -0.87; Cu 1.14 2.13 -1.94; Cu 2.43 -0.08 -1.95; Cu -2.47 0.04 -1.95; Cu -1.21 -2.17 -1.96"}, "saddle of the exchange": {"energy_over_the_lowest_site_eV": 0.777, "nearest_neighbours_A": "1 Cu at 2.29, 1 Sb at 2.43, 2 Cu at 2.48", "height_over_the_clean_slab's_outermost_atom_A": 0.71, "most_displaced_atom_of_the_slab": "Sb, by 1.65 Å, with its neighbours 1 Co at 2.43, 1 Cu at 2.49, 1 Cu at 2.68, 1 Cu at 2.69 Å", "adatom's_Bader_charge_e": 0.17, "adatom's_Hirshfeld_moment_muB": 2.02, "cell's_moment_muB": 1.98, "change_in_the_work_function_eV": 0.08, "adatom's_rough_share_of_the_motion_along_the_path": 0.57, "atoms_around_the_adatom_A": "Co 0.00 0.00 0.00; Cu -1.54 -0.01 -1.69; Sb 2.39 0.01 0.42; Cu -0.04 2.02 -1.44; Cu -0.04 -2.05 -1.41; Cu 2.41 -2.02 -1.35; Cu 2.42 2.00 -1.37; Cu -0.04 -0.74 -3.50; Cu -2.59 2.17 -1.43; Cu -2.60 -2.18 -1.44; Sb -3.77 -0.01 -0.44; Cu 1.21 1.40 -3.48; Cu -1.32 1.43 -3.56; Cu 3.88 -0.02 -1.57"}, "end of the exchange": {"energy_over_the_lowest_site_eV": -0.929, "nearest_neighbours_A": "1 Sb at 2.40, 1 Cu at 2.41, 4 Cu at 2.44, 2 Cu at 2.46, 1 Cu at 2.57, 1 Cu at 2.58", "height_over_the_clean_slab's_outermost_atom_A": -0.89, "most_displaced_atom_of_the_slab": "Sb, by 1.61 Å, with its neighbours 1 Co at 2.40, 1 Cu at 2.61, 1 Cu at 2.62 Å", "place": "in the place of the atom that it pushed out", "adatom's_Bader_charge_e": 0.02, "adatom's_Hirshfeld_moment_muB": 1.67, "cell's_moment_muB": 1.81, "change_in_the_work_function_eV": 0.17, "atoms_around_the_adatom_A": "Co 0.00 0.00 0.00; Sb 0.92 0.55 2.15; Cu -1.22 -0.71 -1.95; Cu 1.33 -0.70 -1.92; Cu 0.06 1.50 -1.92; Cu -1.20 -2.12 0.14; Cu -2.43 0.02 0.14; Cu -1.16 2.16 0.21; Cu 1.29 -2.09 0.21; Cu 2.57 0.03 0.18; Cu 1.31 2.21 0.17; Cu 0.06 -2.86 -1.90; Cu -2.45 1.48 -1.90; Cu 2.56 1.48 -1.91; Cu 0.05 -1.42 -3.94; Cu -1.21 0.76 -3.94"}, "other site 1": {"energy_over_the_lowest_site_eV": 0.008, "place": "an fcc hollow (above no atom of the second layer)", "nearest_neighbours_A": "3 Cu at 2.40", "height_over_the_clean_slab's_outermost_atom_A": 1.08, "most_displaced_atom_of_the_slab": "Sb, by 0.25 Å", "adatom's_Bader_charge_e": 0.29, "adatom's_Hirshfeld_moment_muB": 2.04, "cell's_moment_muB": 2.15, "change_in_the_work_function_eV": -0.33, "atoms_around_the_adatom_A": "Co 0.00 0.00 0.00; Cu 1.29 -0.74 -1.89; Cu 0.00 1.49 -1.89; Cu -1.29 -0.74 -1.89; Sb 2.47 1.43 -0.84; Sb 0.00 -2.85 -0.84; Sb -2.47 1.43 -0.84; Cu 1.28 0.74 -3.87; Cu 0.00 -1.47 -3.87; Cu -1.28 0.74 -3.87"}}, "in_the_other_searches": {"PBEsol": {"lowest site": {"place": "an fcc hollow (above no atom of the second layer)", "nearest_neighbours_A": "3 Cu at 2.36", "size_of_the_adatom's_moment_muB": 1.74}, "saddle of the easiest hop": {"place": "the site atop an atom", "nearest_neighbours_A": "1 Cu at 2.21, 2 Sb at 2.59", "size_of_the_adatom's_moment_muB": 1.66}}, "RPBE": {"lowest site": {"place": "an fcc hollow (above no atom of the second layer)", "nearest_neighbours_A": "3 Cu at 2.45, 3 Sb at 3.02", "size_of_the_adatom's_moment_muB": 1.98}, "saddle of the easiest hop": {"place": "the site atop an atom", "nearest_neighbours_A": "1 Cu at 2.30, 1 Sb at 2.67, 1 Sb at 2.72", "size_of_the_adatom's_moment_muB": 1.95}}}, "clean_surface": {"work_function_eV": {"r²SCAN+rVV10": 4.46, "PBEsol": 4.39, "RPBE": 4.2}}, "free_atom": {"moment_muB": {"r²SCAN+rVV10": 3.0, "PBEsol": 3.0, "RPBE": 3.0}}, "notes_on_the_results": {"doubts": ["The separate search in PBEsol and RPBE gave a lower barrier for exchange with a surface atom. Its saddle isn't quite r²SCAN+rVV10's, so the difference may be a missed path's, and not the functional's."]}, "run_times": ["r²SCAN+rVV10 relaxation of a bulk metal in the DFT code (1 atoms): 8 s on 8 vCPUs (AMD EPYC).", "r²SCAN+rVV10 relaxation of a clean slab (64 atoms): 304 s on 16 vCPUs (AMD EPYC).", "search for sites and paths on the learned potential PET-OMat-S v1.0.0 (65 atoms): 169 s on 8 vCPUs (Intel Xeon).", "r²SCAN+rVV10 single points that steer the search in the DFT code, 7 runs (65 atoms): 155 to 682 s each on 16 vCPUs (AMD EPYC, Intel Xeon).", "search for sites and paths on the learned potential PET-OMat-S v1.0.0, corrected to the DFT points so far, 11 runs (65 atoms): 183 to 495 s each on 8 vCPUs (AMD EPYC, Intel Xeon).", "r²SCAN+rVV10 points that settle a minimum, and its search for lower states, in the DFT code, 3 runs (65 atoms): 606 to 1,535 s each on 16 vCPUs (AMD EPYC, Intel Xeon).", "r²SCAN+rVV10 points that settle a saddle, and its search for lower states, in the DFT code, 3 runs (65 atoms): 901 to 2,757 s each on 16 vCPUs (AMD EPYC, Intel Xeon).", "r²SCAN+rVV10 single point of a clean slab, with the search for lower states, in the DFT code (64 atoms): 698 s on 16 vCPUs (AMD EPYC 9755).", "r²SCAN+rVV10 states of a free atom in the DFT code (1 atoms): 152 s on 8 vCPUs (AMD EPYC).", "r²SCAN+rVV10 single points for the adatom's vibrations in the DFT code, 2 runs (65 atoms): 826 to 2,046 s each on 16 vCPUs (AMD EPYC, Intel Xeon).", "PBEsol relaxation of a bulk metal in the DFT code (1 atoms): 7 s on 8 vCPUs (AMD EPYC).", "PBEsol relaxation of a clean slab, 2 runs (64 atoms): 19 to 295 s each on 16 vCPUs (AMD EPYC).", "PBEsol single point of a clean slab, with the search for lower states, in the DFT code (64 atoms): 165 s on 16 vCPUs (AMD EPYC).", "PBEsol states of a free atom in the DFT code (1 atoms): 26 s on 8 vCPUs (AMD EPYC).", "PBEsol points that settle a minimum, and its search for lower states, in the DFT code, 3 runs (65 atoms): 253 to 760 s each on 16 vCPUs (Intel Xeon).", "PBEsol points that settle a saddle, and its search for lower states, in the DFT code, 3 runs (65 atoms): 387 to 744 s each on 16 vCPUs (AMD EPYC, Intel Xeon).", "PBEsol single points that steer the search in the DFT code, 5 runs (65 atoms): 90 to 304 s each on 16 vCPUs (AMD EPYC, AMD EPYC 9755, Intel Xeon).", "RPBE relaxation of a bulk metal in the DFT code (1 atoms): 6 s on 8 vCPUs (AMD EPYC).", "RPBE relaxation of a clean slab, 2 runs (64 atoms): 27 to 191 s each on 16 vCPUs (AMD EPYC).", "RPBE single point of a clean slab, with the search for lower states, in the DFT code (64 atoms): 268 s on 16 vCPUs (AMD EPYC).", "RPBE states of a free atom in the DFT code (1 atoms): 30 s on 8 vCPUs (AMD EPYC).", "RPBE points that settle a minimum, and its search for lower states, in the DFT code, 3 runs (65 atoms): 270 to 436 s each on 16 vCPUs (AMD EPYC, Intel Xeon).", "RPBE points that settle a saddle, and its search for lower states, in the DFT code, 2 runs (65 atoms): 1,066 to 1,456 s each on 16 vCPUs (AMD EPYC, Intel Xeon).", "RPBE single points that steer the search in the DFT code, 3 runs (65 atoms): 187 to 251 s each on 16 vCPUs (AMD EPYC 9755, Intel Xeon)."]}